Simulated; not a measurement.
{"series": "Wet etching of SiH–NH at a corner of the cage Si₄(NH)₆, whose other corners bear H, with 3 further water molecules", "what_changes": "the etchant", "about": "These values are gathered from the members' own records, and the series may have further members that aren't given here. A pair of members is compared in the methods that have both. The methods disagree on it if two put it in opposite orders, each by more than any stated margin, and it's otherwise too close to tell if one is within that margin. Signs are counted likewise. A percentage is null where the mean size is within the margin. Agreement between methods doesn't show that they're right.", "quantities": [{"quantity": "the free-energy barrier at 25 °C, in kJ/mol, as the largest rise from the separate reactants, their complex or an intermediate", "methods_and_checks": ["Each cluster is a free molecule, whose name gives the bond that breaks after a dash, or as atoms 1 and 2 of its SMILES, and one step's rate isn't a film's etch rate. The functionals' values are def2-TZVPD single points by PySCF 2.15.1, in SMD water unless another continuum is named, on B3LYP-D4's structures, which a learned potential proposed, and with B3LYP-D4's vibrations. Any CCSD(T) is Psi4 1.11's DLPNO, with MP2's correction to the basis limit and ωB97M-V's solvation. The separate reactants are the cluster alone, and the etchant with its waters, each at 1 mol/L but for water, which is pure. Every method's barrier is along the path whose top is the lowest found by ωB97M-V, though it may start from a minimum beside that path, and every method's highest free energy is on that same path, which needn't be the lowest by the other methods. These calculations missed their check against measurements. ωB97M-V's barriers are 13 kJ/mol (17%) off on average for molecules in water, and order 49 of 53 clearly different pairs rightly, but its differences are about as far off as the measured ones are large. Against films' etch rates it's 27 kJ/mol (30%) off for Si, Ge and their compounds, and 44 (54%) too low for metals' oxides. It orders only 24 of 35 clear pairs of films rightly, and wrongly makes nitride faster than silica in dilute HF, and Ge slower than Si in H₂O₂.", {"for": ["OH⁻", "H₃O⁺ (hydrolysis)", "water, helped by H₃PO₄"], "about": "Water's own path also runs in such a bath, so a barrier above water's doesn't mean that this etchant slows the step."}, {"for": ["HF with H₃O⁺"], "about": "The etchant's parts start together, and the cost of bringing them together from a dilute bath is left out."}], "members": [{"member": "water", "note": "Associative.", "ωB97M-V": 79.4, "PBE0-D3(BJ)": 76.1, "r²SCAN-D4": 70.6, "LC-ωPBE-D3(BJ)": 76.5, "ωB97M-V in C-PCM": 85.0}, {"member": "OH⁻", "note": "Associative.", "ωB97M-V": 45.1, "PBE0-D3(BJ)": 46.8, "r²SCAN-D4": 42.3, "LC-ωPBE-D3(BJ)": 49.1, "ωB97M-V in C-PCM": 44.9}, {"member": "H₃O⁺ (hydrolysis)", "note": "Associative. Its record lists a doubt.", "ωB97M-V": 5.5, "PBE0-D3(BJ)": 12.8, "r²SCAN-D4": 11.1, "LC-ωPBE-D3(BJ)": 6.7}, {"member": "HF", "note": "Associative. Its record lists a doubt.", "ωB97M-V": 18.4, "PBE0-D3(BJ)": 21.7, "r²SCAN-D4": 18.3, "LC-ωPBE-D3(BJ)": 16.8, "ωB97M-V in C-PCM": 29.0}, {"member": "F⁻", "note": "Associative.", "ωB97M-V": 53.1, "PBE0-D3(BJ)": 51.4, "r²SCAN-D4": 48.4, "LC-ωPBE-D3(BJ)": 53.7, "ωB97M-V in C-PCM": 55.5}, {"member": "HF₂⁻", "note": "Associative.", "ωB97M-V": 43.2, "PBE0-D3(BJ)": 42.4, "r²SCAN-D4": 35.4, "LC-ωPBE-D3(BJ)": 41.1, "ωB97M-V in C-PCM": 56.7}, {"member": "HF with H₃O⁺", "note": "Associative. Its zero leaves out the coming together of HF and H₃O⁺ from a dilute bath, whose free energy is +21 kJ/mol by ωB97M-V at 1 mol/L, from three waters round each.", "ωB97M-V": 0.0, "PBE0-D3(BJ)": 1.2, "r²SCAN-D4": 0.0, "LC-ωPBE-D3(BJ)": 1.5, "ωB97M-V in C-PCM": 0.0}, {"member": "H₃PO₄", "note": "Direct.", "ωB97M-V": 15.6, "PBE0-D3(BJ)": 14.2, "r²SCAN-D4": 5.7, "LC-ωPBE-D3(BJ)": 14.4, "ωB97M-V in C-PCM": 20.6}, {"member": "water, helped by H₃PO₄", "note": "Associative. Its record lists a doubt.", "ωB97M-V": 12.6, "PBE0-D3(BJ)": 15.5, "r²SCAN-D4": 10.9, "LC-ωPBE-D3(BJ)": 15.2, "ωB97M-V in C-PCM": 19.0}]}, {"quantity": "the path's highest free energy above the separate reactants at 25 °C, in kJ/mol", "methods_and_checks": ["Each cluster is a free molecule, whose name gives the bond that breaks after a dash, or as atoms 1 and 2 of its SMILES, and one step's rate isn't a film's etch rate. The functionals' values are def2-TZVPD single points by PySCF 2.15.1, in SMD water unless another continuum is named, on B3LYP-D4's structures, which a learned potential proposed, and with B3LYP-D4's vibrations. Any CCSD(T) is Psi4 1.11's DLPNO, with MP2's correction to the basis limit and ωB97M-V's solvation. The separate reactants are the cluster alone, and the etchant with its waters, each at 1 mol/L but for water, which is pure. Every method's barrier is along the path whose top is the lowest found by ωB97M-V, though it may start from a minimum beside that path, and every method's highest free energy is on that same path, which needn't be the lowest by the other methods. These calculations missed their check against measurements. ωB97M-V's barriers are 13 kJ/mol (17%) off on average for molecules in water, and order 49 of 53 clearly different pairs rightly, but its differences are about as far off as the measured ones are large. Against films' etch rates it's 27 kJ/mol (30%) off for Si, Ge and their compounds, and 44 (54%) too low for metals' oxides. It orders only 24 of 35 clear pairs of films rightly, and wrongly makes nitride faster than silica in dilute HF, and Ge slower than Si in H₂O₂.", {"for": ["OH⁻", "H₃O⁺ (hydrolysis)", "water, helped by H₃PO₄"], "about": "Water's own path also runs in such a bath, so a barrier above water's doesn't mean that this etchant slows the step."}, {"for": ["HF with H₃O⁺"], "about": "The etchant's parts start together, and the cost of bringing them together from a dilute bath is left out."}], "members": [{"member": "water", "ωB97M-V": 79.4, "PBE0-D3(BJ)": 76.1, "r²SCAN-D4": 70.6, "LC-ωPBE-D3(BJ)": 76.5, "ωB97M-V in C-PCM": 85.0}, {"member": "OH⁻", "ωB97M-V": 45.1, "PBE0-D3(BJ)": 46.8, "r²SCAN-D4": 42.3, "LC-ωPBE-D3(BJ)": 49.1, "ωB97M-V in C-PCM": 44.9}, {"member": "H₃O⁺ (hydrolysis)", "ωB97M-V": -2.7, "PBE0-D3(BJ)": -5.5, "r²SCAN-D4": 0.3, "LC-ωPBE-D3(BJ)": -9.1}, {"member": "HF", "ωB97M-V": 18.4, "PBE0-D3(BJ)": 21.7, "r²SCAN-D4": 18.3, "LC-ωPBE-D3(BJ)": 16.8, "ωB97M-V in C-PCM": 29.0}, {"member": "F⁻", "ωB97M-V": 53.1, "PBE0-D3(BJ)": 51.4, "r²SCAN-D4": 48.4, "LC-ωPBE-D3(BJ)": 53.7, "ωB97M-V in C-PCM": 55.5}, {"member": "HF₂⁻", "ωB97M-V": 43.2, "PBE0-D3(BJ)": 42.4, "r²SCAN-D4": 35.4, "LC-ωPBE-D3(BJ)": 41.1, "ωB97M-V in C-PCM": 56.7}, {"member": "HF with H₃O⁺", "ωB97M-V": -20.0, "PBE0-D3(BJ)": -27.0, "r²SCAN-D4": -21.2, "LC-ωPBE-D3(BJ)": -26.2, "ωB97M-V in C-PCM": -24.0}, {"member": "H₃PO₄", "ωB97M-V": 11.4, "PBE0-D3(BJ)": -2.1, "r²SCAN-D4": -5.1, "LC-ωPBE-D3(BJ)": -0.7, "ωB97M-V in C-PCM": 20.6}, {"member": "water, helped by H₃PO₄", "ωB97M-V": 8.6, "PBE0-D3(BJ)": 0.6, "r²SCAN-D4": 3.9, "LC-ωPBE-D3(BJ)": -0.3, "ωB97M-V in C-PCM": 19.0}]}, {"quantity": "the free energy of the whole reaction with the neutral reagent, between separate molecules with no explicit water at 25 °C, in kJ/mol", "methods_and_checks": ["Each cluster is a free molecule, whose name gives the bond that breaks after a dash, or as atoms 1 and 2 of its SMILES, and one step's rate isn't a film's etch rate. The functionals' values are def2-TZVPD single points by PySCF 2.15.1, in SMD water unless another continuum is named, on B3LYP-D4's structures, which a learned potential proposed, and with B3LYP-D4's vibrations. Any CCSD(T) is Psi4 1.11's DLPNO, with MP2's correction to the basis limit and ωB97M-V's solvation. The separate reactants are the cluster alone, and the etchant with its waters, each at 1 mol/L but for water, which is pure.", "Against eight measured equilibria, ωB97M-V's net reactions are 28 kJ/mol (109%) too favourable for the four in which HF replaces a borate's OH, and 6 (47%) off on average for the rest.", {"for": ["HF"], "about": "Against the NBS tables (Wagman et al., J. Phys. Chem. Ref. Data 11, Suppl. 2, 1982), ωB97M-V in SMD hydrates a lone HF 14 kJ/mol (43%) too weakly, and a water 4 kJ/mol (16%) too strongly, which by itself makes the side with HF too high."}], "members": [{"member": "water", "ωB97M-V": -86.0, "PBE0-D3(BJ)": -89.3, "r²SCAN-D4": -96.9, "LC-ωPBE-D3(BJ)": -84.5, "CCSD(T)": -86.5, "ωB97M-V in C-PCM": -88.5}, {"member": "HF", "ωB97M-V": -136.7, "PBE0-D3(BJ)": -134.1, "r²SCAN-D4": -146.1, "LC-ωPBE-D3(BJ)": -132.2, "CCSD(T)": -138.2, "ωB97M-V in C-PCM": -137.7}, {"member": "H₃PO₄", "note": "The form of N[SiH]1N[SiH]2N[SiH](N1)N[SiH](OP(=O)(O)O)N2 that is used has NH₃(Si) and O(P) in place of the named form's NH₂(Si) and OH(P), since none was found that is clearly lower by ωB97M-V.", "ωB97M-V": -131.1, "PBE0-D3(BJ)": -140.5, "r²SCAN-D4": -144.7, "LC-ωPBE-D3(BJ)": -140.5, "CCSD(T)": -131.8, "ωB97M-V in C-PCM": -121.2}], "agreement": {"margin": 4.0, "all methods": {"on_each_member's_sign": {"agree": 3, "disagree": 0}, "on_each_pair's_order": {"agree": 2, "disagree": 1}}, "PBE0-D3(BJ) against ωB97M-V": {"on_each_member's_sign": {"agree": 3, "disagree": 0}, "on_each_pair's_order": {"agree": 2, "disagree": 1}, "mean_difference": -3.37, "mean_absolute_difference_as_percent_of_the_mean_size": 4.3, "mean_absolute_difference_in_changes_between_members_as_percent_of_their_mean_size": 23.7}, "r²SCAN-D4 against ωB97M-V": {"on_each_member's_sign": {"agree": 3, "disagree": 0}, "on_each_pair's_order": {"agree": 2, "disagree": 0, "too_close_to_tell": 1}, "mean_difference": -11.3, "mean_absolute_difference_as_percent_of_the_mean_size": 9.6, "mean_absolute_difference_in_changes_between_members_as_percent_of_their_mean_size": 8.3}, "LC-ωPBE-D3(BJ) against ωB97M-V": {"on_each_member's_sign": {"agree": 3, "disagree": 0}, "on_each_pair's_order": {"agree": 2, "disagree": 1}, "mean_difference": -1.13, "mean_absolute_difference_as_percent_of_the_mean_size": 4.4, "mean_absolute_difference_in_changes_between_members_as_percent_of_their_mean_size": 27.4}, "CCSD(T) against ωB97M-V": {"on_each_member's_sign": {"agree": 3, "disagree": 0}, "on_each_pair's_order": {"agree": 3, "disagree": 0}, "mean_difference": -0.9, "mean_absolute_difference_as_percent_of_the_mean_size": 0.8, "mean_absolute_difference_in_changes_between_members_as_percent_of_their_mean_size": 2.0}, "ωB97M-V in C-PCM against ωB97M-V": {"on_each_member's_sign": {"agree": 3, "disagree": 0}, "on_each_pair's_order": {"agree": 3, "disagree": 0}, "mean_difference": 2.13, "mean_absolute_difference_as_percent_of_the_mean_size": 3.8, "mean_absolute_difference_in_changes_between_members_as_percent_of_their_mean_size": 24.5}}}]}